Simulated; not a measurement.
{"film": "amorphous In₂O₃", "defect": "one or two trapped holes", "series": "Trapped holes in amorphous In₂O₃, from site to site", "method": "Plane-wave PAW DFT in our DFT code, at the one k-point (¼, ¼, ¼) and at the film's own fixed lattice. r²SCAN found the structures, with the middle of a smooth cutoff at 330 eV in the searches and then at 540 eV. HSE06, DD-PBE0 and HISS are single points at those structures, at 510 eV. DD-PBE0 has 1/ε∞ = 0.243 of exact exchange, by the film's calculated ε∞, and HISS is a double range-separated hybrid. An even number of electrons was relaxed without spin, and then tested for a lower magnetic state in r²SCAN, but not in the hybrids. \"HSE06, relaxed\" is no single point, but has each structure converged again in HSE06. At each charge DFT relaxed starting structures about the site. Where a first round of those gave a form of the wanted sort, with an even number of electrons, a learned potential proposed more. The lowest form of that sort was taken, which needn't be the lowest in the cell. Where hops were searched, it then settled, step by step, into any lower minimum that it reaches with its charge kept, either over less than 0.2 eV or, if that minimum is no hop away, by a way no higher than its lowest hop. The film wasn't annealed about it. No atom comes or goes, and charge 0 is the perfect film. At +2 two O are bonded, as a peroxide. The first starts lay within about 3.5 Å of the chosen O, and were followed wherever they relaxed to. At +1 one hole is trapped, within 4.2 Å of the chosen O, and may lie on other atoms. A single hole counts as trapped if two atoms have at least 0.45 of its spin in r²SCAN, by Hirshfeld's moments. r²SCAN tends to spread a hole, and to distort the film too little about it. It may find none where a hybrid would, and the hybrids' single points may bind one too weakly. That, or a missed form, would make the correlation energy U too low. So a hole was also relaxed in HSE06 directly, with the metals pushed back from one O near the defect, and the spin set there. It began from r²SCAN's lowest minimum, or from the form with no hole, and r²SCAN's starts may include its result. In \"HSE06, relaxed\", levels and comparisons between sites take the lower of the two forms, unless that hole went over 4.2 Å away. Where it's over 0.1 eV the lower, those comparisons leave out the other methods' values that involve this charge, as a film's means always do. They leave out those values in every method where HSE06's hole didn't stay at the defect, and r²SCAN's lies over 0.2 eV above one that spread or went elsewhere. A formation energy has the Fermi level at the same method's conduction edge and has Kumagai and Oba's correction for a charge's images. A level (q/q′) is the Fermi level at which those charges' lowest forms tie. Unless they say otherwise, levels are counted from the same method's conduction edge in the perfect cell, with its atoms at rest, so a positive one is in the band. The valence edge is that cell's highest filled level, and a level under it means that the holes would rather be in the band. Two charges' forms may lie at different places, and what is calculated from both then includes the energy of that move. The edges are from a 2×2×2 mesh through Γ. Electrons that spread over more than a quarter of the atoms are the band's, and give no value. Atoms' charges and spins, lengths and harmonic wavenumbers are r²SCAN's, the last with all but the defect's own atoms held. A free energy adds the ideal gases, those atoms' modes and an O₂'s spin states, less the chosen O's three modes for each O of the film that those atoms include or replace, and no other change in the film's vibrations or edges. To see whether the glass itself had relaxed, each of r²SCAN's forms was undone and relaxed, which can miss a gain. A form one hop away wasn't, and may include one. It's the end of a hop that was recorded, and others may end lower. In, Ga and Zn count as bonded to O, F or N within 2.65, 2.35 and 2.5 Å, and to Cl within 0.35 more. Two anions are bonded within 2.1 Å, or 2.3 with Cl. A metal's count of O leaves out an added O₂. Its bond to O is broken or made if it passes that length by 0.15 Å on both sides. Coordinates are in Å from the middle of the defect's anions, or from the O that has most of a lone hole, as are a form's distances to the chosen site and to other forms. The film's change leaves out any atom that is added or taken out, with its bonds.", "film's_making": "The film is modelled by 7 cubic, periodic and stoichiometric cells of 180 atoms, with no surface and no hydrogen of their own. A learned potential cooled each from a melt, at 30 K/ps from 1,900 to 700 K, at no pressure. Most compositions were cooled more slowly, but those like this one then tend to crystallise. 5 more of this film's cells were dropped for beginning to crystallise. r²SCAN relaxed the cells to zero pressure, though a cube keeps a shear stress of about 1 GPa, and aged them: it put a vacancy (neutral, and +2) or a proton at each O, or a hydride beside each metal atom, relaxed, undid that and relaxed again, and kept any form that was over 0.04 eV lower with no O–O or metal–metal bond. A wider search can still find lower ones. A sputtered or ALD film isn't made so, and its structure may differ.", "known_errors": "At 30 sites of ten such defects in three compositions, r²SCAN's search was repeated with up to twice the starts and other random shakes. Of their 55 forms, 51 kept their energy within 0.05 eV. The other four differed by 0.3 to 0.5 eV (20 to 35% of r²SCAN's mean gap), two each way, so a search can miss a lower form. In cells four times as large, relaxed again in r²SCAN at the lower cutoff and with no new search, 55 formation energies moved by 0.13 eV, and 39 levels by 0.12 (root mean squares; both about 9% of that gap). Those of charged added O, of two holes and of two trapped electrons moved by up to 0.5. One lone hole spread further there. At the same structures, 16 r²SCAN levels differed in VASP by 0.04 eV, and 47 formation energies by 0.08 (root mean squares; 3 and 6% of that gap). From each method's conduction edge, 27 two-electron levels of added O, and of N, F or Cl in an O's place, lay on average 0.60 eV higher in r²SCAN than in the RPA with G₀W₀'s edge, and 0.42 higher in HSE06 (20 and 14% of G₀W₀'s gap). DD-PBE0's and HISS's differed from the RPA's by 2 and 4% of it (root mean squares).", "lab_check": "No energy or level of this defect in an amorphous film was compared with a measurement, so those and their trends with composition are unchecked. We found no sound measured energy of a peroxide of In, Ga or Zn. In crystals, the enthalpies of making Li₂O₂, SrO₂ and BaO₂ from their metals' oxides and O₂ were compared with measured ones, at 298 K and with r²SCAN's harmonic modes. HSE06's were too high by 0.29 eV for each added O (a root mean square; 49% of their size), which misses our bar of 0.2 eV, DD-PBE0's by 49%, HISS's by 41% and r²SCAN's by 27%. HSE06's changes between metals were off by 17% of the measured changes, within our bar of 50%. In crystalline β-Ga₂O₃ a spin resonance is put down to a hole that traps itself on one O, though that is disputed. r²SCAN's search found none there, which is a miss. HSE06's direct relaxation was added after that, and so doesn't count, but traps one, with its level 0.14 eV (3% of the gap) over the valence edge. HSE06's gap of amorphous InGaZnO₄ is 21% under measured ones, and DD-PBE0's and HISS's are 8 to 9% over.", "cell": {"atoms": "In72 O108", "side_Å": 13.43, "film's_density_g/cm³": 6.77}, "site": "cell 5, site 162, an O that was chosen for having the largest share of its cell's highest filled level in r²SCAN", "that_O_in_the_perfect_film": {"its_metals_(and_how_many_O_each_has)": "In at 2.06 Å (5 O), In at 2.12 Å (6 O), In at 2.35 Å (6 O)", "Bader_charge_e": -1.27, "electron's_potential_energy_over_the_mean_at_O_eV": 0.81, "atoms_within_3.5_Å_of_it_xyz": "O 0.00 0.00 0.00; In -0.47 -2.01 -0.09; In -1.42 0.47 1.51; In 2.14 -0.17 -0.95; O 1.36 1.64 -1.72; O -1.21 2.43 0.67; O -0.75 -1.68 2.10; O 2.40 -0.74 1.26; O 1.35 -2.08 -1.33; In 0.75 2.80 -0.11; O -2.37 -1.94 -0.95; O -3.23 0.72 0.35; O -0.23 1.05 3.17; In 0.96 -0.74 3.16"}, "cell's_gap_eV": {"r²SCAN": 1.09, "HSE06": 1.99, "DD-PBE0": 2.61, "HISS": 2.88, "HSE06, relaxed": 2.06}, "calculated_static_permittivity_in_the_correction": 15.9, "charges": [{"charge": "+2", "starting_structures": "46, of which 1 shared their charge with a band, or had no bond to hold it", "it_is": "a peroxide ion", "bonds": ["O–O at 1.470 Å"], "its_anions": [{"atom": "O", "its_metals_(and_how_many_O_each_has)": "In at 2.15 Å (5 O), In at 2.30 Å (6 O)", "Bader_charge_e": -0.69}, {"atom": "O", "its_metals_(and_how_many_O_each_has)": "In at 2.15 Å (5 O), In at 2.20 Å (6 O)", "Bader_charge_e": -0.7}], "from_the_chosen_site_Å": 0.8, "film's_change": {"furthest_move": "O by 1.30 Å", "move_over_0.5_Å": "3 O", "bonds_broken": "5 In–O", "bonds_made": "1 In–O"}, "atoms_within_3.5_Å_xyz": "O -0.56 -0.37 0.29; O 0.57 0.37 -0.29; In 2.37 -0.78 -0.18; In 0.63 2.36 0.63; In -0.63 -2.50 0.57; O -1.36 1.97 1.37; In -1.68 0.06 2.25; O 1.22 -2.50 -0.55; In -0.64 1.07 -2.74; O -0.75 2.70 -1.25; O 2.26 -1.07 1.98; O -2.45 0.40 -2.06; In -2.63 1.83 -0.41; O -0.49 -1.28 -3.11; O -0.89 -2.02 2.67; O -2.53 -2.39 -0.26", "its_own_atoms'_wavenumbers_cm⁻¹": [888, 524, 431, 289, 235, 176], "formation_energy_eV": {"r²SCAN": 1.4, "HSE06": 1.48, "DD-PBE0": 2.05, "HISS": 2.29}, "of_which_the_images'_correction_in_r²SCAN_eV": 0.3}, {"charge": "+1", "starting_structures": "11, of which 1 trapped their charge on other atoms", "atoms_with_at_least_0.1_of_the_hole's_spin": [{"atom": "O", "its_metals_(and_how_many_O_each_has)": "In at 2.19 Å (5 O), In at 2.23 Å (6 O), In at 2.47 Å (6 O)", "Bader_charge_e": -0.83, "spin": 0.75}, {"atom": "O", "its_metals_(and_how_many_O_each_has)": "In at 2.14 Å (5 O), In at 2.18 Å (6 O), In at 2.30 Å (6 O), In at 2.44 Å (6 O)", "Bader_charge_e": -1.23, "spin": 0.11, "from_the_first_Å": 2.52}], "from_the_chosen_site_Å": 0.26, "film's_change": {"furthest_move": "O by 0.26 Å"}, "atoms_within_3.5_Å_xyz": "O 0.00 0.00 0.00; In -0.61 -2.09 -0.24; In -1.67 0.45 1.42; In 2.12 -0.24 -1.23; O 2.19 -0.73 1.02; O -0.93 -1.67 1.89; O 1.19 1.53 -1.89; O -1.33 2.33 0.46; O 1.16 -2.09 -1.48; In 0.64 2.79 -0.31; In 0.79 -0.76 3.01; O -0.42 1.03 3.01; O -2.46 -1.88 -1.11; O 1.85 2.58 1.37; O -3.40 0.68 0.18", "formation_energy_eV": {"r²SCAN": 1.02, "HSE06": 1.24, "DD-PBE0": 1.52, "HISS": 1.61, "HSE06, relaxed": 1.29}, "of_which_the_images'_correction_in_r²SCAN_eV": 0.08, "the_hole_as_it_relaxed_in_HSE06_directly,_with_that_method's_lengths_and_spins": {"atoms_with_at_least_0.1_of_the_hole's_spin": [{"atom": "O", "its_metals_(and_how_many_O_each_has)": "In at 2.20 Å (5 O), In at 2.22 Å (6 O), In at 2.52 Å (6 O)", "spin": 0.85}], "from_the_chosen_site_Å": 0.22, "from_the_other_charges'_forms_Å": {"+2": 0.9}, "film's_change": {"furthest_move": "In by 0.30 Å"}, "formation_energy_eV": {"HSE06, relaxed": 1.3}}}], "between_the_charges'_forms_in_r²SCAN_Å": {"+2 and +1": 0.9}, "levels_from_the_conduction_edge_eV": {"(+2/0)": {"r²SCAN": -0.7, "HSE06": -0.74, "DD-PBE0": -1.02, "HISS": -1.14}, "(+2/+1)": {"r²SCAN": -0.38, "HSE06": -0.25, "DD-PBE0": -0.53, "HISS": -0.67}, "(+1/0)": {"r²SCAN": -1.02, "HSE06": -1.24, "DD-PBE0": -1.52, "HISS": -1.61, "HSE06, relaxed": -1.29}}, "those_levels_over_the_valence_edge_eV": {"(+2/0)": {"r²SCAN": 0.39, "HSE06": 1.24, "DD-PBE0": 1.58, "HISS": 1.74}, "(+2/+1)": {"r²SCAN": 0.71, "HSE06": 1.74, "DD-PBE0": 2.08, "HISS": 2.21}, "(+1/0)": {"r²SCAN": 0.07, "HSE06": 0.75, "DD-PBE0": 1.09, "HISS": 1.27, "HSE06, relaxed": 0.77}}, "correlation_energy_U,_the_second_electron's_level_less_the_first's_eV": {"r²SCAN": -0.63, "HSE06": -0.99, "DD-PBE0": -0.98, "HISS": -0.94}, "notes": ["At charge +2, relaxing in HSE06 led to another structure, with a move of 0.7 Å, so that has no value."], "note_on_the_runs": "A run of rough relaxations has up to four, with the time of all and the steps of the longest.", "run_times": ["rough r²SCAN relaxations of a search, in our DFT code, 25 runs (180 atoms): 78 to 1,411 s each on 4 vCPUs (AMD EPYC, Intel Xeon).", "relaxations with a learned potential, and not DFT (180 atoms): 4 s on one shared H100.", "r²SCAN relaxation and single point, in our DFT code, 2 runs (180 atoms): 251 to 514 s each on 8 vCPUs (AMD EPYC).", "single points in HSE06, DD-PBE0, HISS, with the search for lower states, in our DFT code, 2 runs (180 atoms): 46 to 122 s each on one H100.", "HSE06 relaxation and single point, in our DFT code, 3 runs (180 atoms): 26 to 75 s each on one H100.", "r²SCAN force constants by finite differences, in our DFT code, 2 runs (180 atoms): 289 to 484 s each on 8 vCPUs (AMD EPYC).", "r²SCAN relaxation and single point, in our DFT code (180 atoms): 15 s on one H200.", "rough r²SCAN relaxations of a search, in our DFT code (180 atoms): 38 s on 8 vCPUs (AMD EPYC).", "single points in HSE06, DD-PBE0, HISS, with the search for lower states, in our DFT code (180 atoms): 36 s on one H200.", "HSE06 relaxation and single point, in our DFT code (180 atoms): 24 s on one H200.", "single points in r²SCAN, HSE06, DD-PBE0, HISS, with the search for lower states, in our DFT code (180 atoms): 147 s on one H200.", "single points in HSE06, with the search for lower states, in our DFT code (180 atoms): 46 s on one H200."]}